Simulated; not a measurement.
{"formula": "Ba0.476Pb0.524TiO3", "space_group": "P4mm", "property": "random alloy", "of": {"alloy": "Ba1-xPbxTiO3", "x": 0.524}, "method": {"name": "r²SCAN on a special quasirandom cell of 105 atoms, at 0 K and without the entropy of mixing; the gap is HSE06's without spin–orbit coupling, self-consistent on one k-point, plus what a dense mesh adds in the end members, and with degenerate band edges averaged", "program": "The DFT code, and icet 4.0 for the arrangement", "known_error": "In our tests on 25 oxides of early transition metals to which it gave 2 to 4 eV, HSE06 missed the measured gap, mostly an edge of absorption, by 0.4 eV on average, and was usually too wide."}, "notes": ["The formation energy is relative to bcc Ba, fcc Pb, ω-Ti (lower in r²SCAN than its usual form) and O₂ molecules.", "Our list of phases has no other structure of this formula, so none was compared."], "caution": "Some of these results are doubtful; see the notes after them.", "values": {"band_gap_eV": 3.35, "band_gap_with_spin_orbit_eV": 3.34, "gap_type": null, "bowing_at_this_x_eV": null, "end_members_gaps_in_this_structure_eV": {"BaTiO3": 3.31, "PbTiO3": 3.06}, "mixing_energy_meV_per_atom": 3.9, "interaction_parameter_eV_per_shared_site": 0.078, "formation_energy_eV_per_atom": -2.951, "density_g_per_cm3": 6.9, "volume_Å3_per_atom": 12.99, "volume_above_vegards_law_percent": -1.1}, "structure": {"cell": {"a": 3.925, "c": 4.217}, "sites": [[{"Ba": 0.476, "Pb": 0.524}, "1a", 0, 0, 0], ["Ti", "1b", 0.5, 0.5, 0.5163], ["O", "1b", 0.5, 0.5, 0.0946], ["O", "2c", 0.5, 0, 0.5847]], "relaxed_in": "r²SCAN", "starting_structure": "one between the relaxed BaTiO3 and PbTiO3, both begun in the structure of BaTiO3, which is a measured one from the Crystallography Open Database"}, "ground_state": {"method": "r²SCAN", "program": "dft", "energy_above_hull_meV_per_atom": 4}, "notes_on_the_results": {"notes": ["The gap lies 0.2 eV above the line between the end members', and may be too wide by about as much, since so small a cell lacks the larger clusters that would narrow it.", "The valence top has only 50% of its weight at X, unlike an end member's, so the gap counts as neither direct nor indirect. It may be narrower in a larger cell.", "The bowing has no value, since a band edge is unlike the end members'. Taken as they stand, the gaps would give 1.68 eV.", "That figure is of the gap from X to Γ, which is 4.54 eV in BaTiO3 and 3.07 in PbTiO3.", "By a learned potential, BaTiO3 would distort in this structure and gain 3 meV per atom. Its energy and volume leave that out, while the alloy's cell was free to distort, so the mixing energy may be too low, and the departure from Vegard's law may be the distortion's.", "The structure is the supercell's average, in BaTiO3's symmetry, and the atoms lie up to 0.20 Å from its sites. A learned potential took the relaxation's first steps, and DFT finished it."]}, "run_times": {"this_property": ["r²SCAN single point, 6 runs (5 atoms): from 4 s (588 k-points) to 11 s (200 k-points, spin-polarised) on 4 vCPUs (Intel Xeon), summing to 50 s.", "r²SCAN relaxation, 6 runs (5 atoms): from 7 s (5×5×5 k-mesh, 5 steps) to 52 s (128 k-points, 17 steps) on 4 vCPUs, summing to 1.9 min.", "r²SCAN relaxation (105 atoms, 2×2×2 k-mesh, 6 steps): 7.8 min on 16 vCPUs (AMD EPYC).", "r²SCAN single point with band energies, 8 runs (5 atoms): from 2 s (128 k-points, bands at 6 k-points) to 6 s (21 k-points, bands at 4 k-points) on 4 vCPUs, summing to 32 s.", "r²SCAN single point with band energies (105 atoms, 1 k-point, bands at 5 k-points): 2.6 min on 16 vCPUs (AMD EPYC).", "The learned potential PET-MAD, first guess at the structure, which DFT may not use (5 atoms): 8 s on 4 vCPUs (AMD EPYC).", "The learned potential PET-MAD, relaxations of the shaken end members, with the choice of their supercell (105 atoms): 1.8 min on 4 vCPUs (Intel Xeon).", "HSE06 single point with band energies, 4 runs (5 atoms, bands at 4 k-points): from 20 s (21 k-points) to 38 s (180 k-points) on 16 vCPUs, summing to 1.7 min.", "icet and the learned potential PET-MAD, search for a special quasirandom structure, and its relaxation to start DFT from (105 atoms): 86 s on 4 vCPUs (Intel Xeon).", "r²SCAN+SOC single point with band energies, 2 runs (5 atoms, 21 k-points, bands at 4 k-points): 18 to 19 s each on 4 vCPUs (Intel Xeon).", "HSE06 single point with unfolded bands (105 atoms, 1 k-point, bands at 4 k-points): 29 min on 16 vCPUs (AMD EPYC).", "Together these used 12 vCPU-hours.", "Its runs, timed or not, include those on its pure end members."]}}